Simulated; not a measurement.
{"formula": "PtN2S2", "space_group": "C2/m", "property": "point defect", "of": {"defect": "N vacancy"}, "method": {"name": "HSE06 supercell at one k-point, with the atoms held where r²SCAN+rVV10 left them after a search in PBEsol, and corrected for its size", "program": "VASP 6.6.1, with our DFT code for the band gap and the permittivities, and pydefect 0.10.1 for the correction", "known_error": "Seven anion vacancies' levels were 0.5 eV from measured ones on average."}, "notes": ["Charges from +3 to −3 were calculated, in a supercell of 60 atoms whose images lie 10.6 Å apart. There, at one mean-value k-point, away from Γ, VASP relaxed 14 defect structures with PBEsol, and then, with r²SCAN+rVV10, the best at each charge that the defect held. A relaxation stops, often at its first step in the second functional, once it is predicted to gain under 4 meV more in the first or 8 meV in the second, and that gain is counted. One that runs out of steps may have up to 50 meV left. The size correction (after Kumagai and Oba) uses a static permittivity of 2.9 to 9.4 by axis.", "Only the nearest neighbours are listed, so longer bonds may be left out.", "The remaining notes are on the crystal's structure and ground state.", "The gap in r²SCAN+rVV10 is typically 20 to 30% too narrow, by our tests."], "caution": "Some of these results are doubtful; see the notes after them.", "structure": {"cell": {"a": 6.117, "b": 3.528, "c": 9.237, "beta": 95.18}, "sites": [["Pt", "2a", 0, 0, 0], ["N", "4i", 0.0416, 0, 0.45], ["S", "4i", 0.3149, 0, 0.8651]], "relaxed_in": "r²SCAN+rVV10", "starting_structure": "a calculated one from the Alexandria database"}, "values": {"host_band_gap_eV": 2.67, "stable_charges": [1, 0, -2], "transition_levels": [{"charges": "+1/0", "above_valence_band_eV": 0.11, "below_conduction_band_eV": 2.56}, {"charges": "0/-2", "above_valence_band_eV": 2.5, "below_conduction_band_eV": 0.17}]}, "ground_state": {"method": "r²SCAN+rVV10", "program": "our DFT code", "energy_above_hull_meV_per_atom": 20, "magnetic_order": "none"}, "notes_on_the_results": {"notes": ["VASP then ran HSE06 on five of the defect's structures and on the perfect cell, with the atoms held. Those are the states that were stable in r²SCAN or might become so, and the hybrid hasn't tested any other charge. The valence-band top is the perfect cell's highest level, moved by r²SCAN's step from its k-point to the true top, and the gap of 2.7 eV is HSE06's by our DFT code. These values leave out spin–orbit coupling, which narrows the ground state's gap by 0.05 eV.", "As the Fermi level rises through the gap, the defect's charge goes from +1 to 0, then −2. (+1/0) lies 0.11 eV above the valence-band top and 2.56 eV below the conduction-band bottom. (0/−2) lies 2.50 eV above the valence-band top and 0.17 eV below the conduction-band bottom. It takes more than one electron at once (negative U), and there the charge −1 lies 0.29 eV higher.", "Counting from the valence-band top, the study from r²SCAN+rVV10's energies, in the same gap, has (+1/0) at 0.15 eV; (0/−2) at 2.53 eV.", "At a charge of +1, one N atom nearby moves 2.2 Å away from the site, and then has 1 S at 1.51 Å. At a charge of 0, with one unpaired electron and 58% of the atoms' spin on one N, one N atom nearby moves 2.5 Å away from the site, and then has 1 S at 1.57 Å. At a charge of −2, with one unpaired electron and 82% of the atoms' spin on one Pt and one S, one N atom nearby moves 2.2 Å away from the site, and then has 2 S at 1.66 to 1.70 Å.", "At a charge of −2, HSE06 leaves a force of 1.5 eV/Å, net of any in the perfect cell, on an atom, so that state might gain up to some tenths of an eV by relaxing.", "That near the conduction-band bottom, and at so high a charge, (0/−2) may not lie in the gap at all, given the error of the correction for the cell's size.", "The level (+1/0) lies so near the valence-band top that the charge +1 may not be stable. In such a compound of Pt, HSE06's gap may be too wide as well as too narrow, and the levels' depths err with it."]}, "run_times": {"this_property": ["Our DFT code, r²SCAN single point, 2 runs (5 atoms): 5 s (98 k-points) and 11 s (384 k-points) on 4 vCPUs (AMD EPYC).", "Our DFT code, r²SCAN single point with band energies, 3 runs (5 atoms, 98 k-points): from 5 s (bands at 15 k-points) to 8 s (bands at 165 k-points) on 4 vCPUs (AMD EPYC), summing to 19 s.", "Our DFT code, HSE06 single point with band energies (5 atoms, 98 k-points, bands at 10 k-points): 47 s on 16 vCPUs (AMD EPYC).", "Our DFT code, r²SCAN single point with band energies (5 atoms, 192 k-points, bands at 4 k-points): 6 s on 4 vCPUs (AMD EPYC).", "Our DFT code, r²SCAN DFPT Γ-point phonons, permittivity and Born charges with their ground state (5 atoms, 192 k-points, further k-points of its own for the field's response): 28 s on 16 vCPUs (AMD EPYC).", "pydefect, finite-size charge corrections, 23 runs: 2 to 3 s each on 4 vCPUs, summing to 56 s.", "Its runs, timed or not, include those on the perfect crystal, and the semilocal search for the defect's structures."]}}